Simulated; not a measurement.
{"formula": "NaTi2Cl6", "space_group": "C2/m", "property": "effective masses", "method": {"name": "r²SCAN+U without spin–orbit coupling or phonons, as the bare bands' conductivity masses, averaged over each edge's carriers at 300 K", "program": "The DFT code and BoltzTraP2 26.3.1"}, "notes": ["A carrier's mass is the harmonic mean over directions.", "The distance to the next band is the least at one k-point, among the states within 0.1 eV of the edge.", "A density-of-states mass is that of one band with both spins which would hold as many carriers.", "The moments are held in their order, which a real crystal may have lost at 300 K. Another order, even of nearly the same energy, can halve or double a heavy mass.", "Values are capped at 50 mₑ. A heavier mass is only rough, and the interpolation's noise can make it far too light.", "These masses can depend strongly on the U, and with the same U two codes differed by a quarter in one of our tests. Real carriers in such a crystal may hop as small polarons, which are left out.", "Coordinates of k are in the reciprocal axes of the conventional cell.", "The remaining notes are on the crystal's structure and ground state.", "In our tests on five chlorides and bromides, the gap in r²SCAN with a U was up to 1.5 eV too narrow.", "r²SCAN+U can choose the wrong magnetic order, or give one to a crystal that really has none.", "With a U, an order of the d orbitals can distort a crystal far more than it really does."], "caution": "Some of these results are doubtful; see the notes after them.", "values": {"electron_mass_mₑ": 7.6, "electron_masses_by_direction_mₑ": {"along a": 4.7, "along b": 5.8, "along c": "over 50"}, "electron_density_of_states_mass_mₑ": 5.5, "effective_density_of_conduction_states_at_300_K_per_cm3": 3.3e+20, "conduction_bottom_at": "zone-boundary point k = (0, 0, 0.5)", "distance_to_the_next_conduction_band_of_its_spin_eV": 0.69, "distance_to_the_conduction_bottom_of_the_other_spin_eV": 1.54, "hole_mass_mₑ": 6.1, "hole_masses_by_direction_mₑ": {"along b": 2.9, "along a": 7.1, "along c": "over 50"}, "hole_density_of_states_mass_mₑ": 10, "effective_density_of_valence_states_at_300_K_per_cm3": 8.3e+20, "valence_top_at": "zone-boundary point k = (0.5, 0.5, 0)", "distance_to_the_next_valence_band_of_its_spin_eV": 0.39, "distance_to_the_valence_top_of_the_other_spin_eV": 2.71}, "structure": {"cell": {"a": 6.411, "b": 10.788, "c": 6.236, "beta": 90.29}, "sites": [["Na", "2a", 0, 0, 0], ["Ti", "4h", 0, 0.3407, 0.5], ["Cl", "4i", 0.3585, 0, 0.741], ["Cl", "8j", 0.1734, 0.1746, 0.2795]], "relaxed_in": "r²SCAN+U (U = 1.4 eV on Ti)", "starting_structure": "a calculated one from the Alexandria database"}, "ground_state": {"method": "r²SCAN+U", "program": "dft", "energy_above_hull_meV_per_atom": 0, "magnetic_order": "ferromagnetic", "kind_of_order_is_decided_in_this_method": false}, "notes_on_the_results": {"notes": ["Electrons, whose edge lies at the zone-boundary point k = (0, 0, 0.5): 4.72 mₑ along a, 5.85 along b and 94 along c, with a harmonic mean of 7.62. Their density-of-states mass, that of one band with both spins which would hold as many carriers as all their valleys do, is 5.54 mₑ. At the edge's own wavevector, the next band of its spin lies 1.04 eV higher. Among the states within 0.1 eV of the edge, that vertical distance falls to about 0.69 eV. The other spin's edge lies about 1.54 eV higher.", "Holes, whose edge lies at the zone-boundary point k = (0.5, 0.5, 0): 2.87 mₑ along b, 7.12 along a and 320 along c, with a harmonic mean of 6.10. Their density-of-states mass, that of one band with both spins which would hold as many carriers as all their valleys do, is 10.3 mₑ. At the edge's own wavevector, the next band of its spin lies 0.68 eV lower. Among the states within 0.1 eV of the edge, that vertical distance falls to about 0.39 eV. The other spin's edge lies about 2.71 eV lower.", "HSE06 puts the valence top at zone-boundary point k = (0, 0, 0.5), so the holes' masses may differ from these.", "The gap of these bands, 0.59 eV, is well under HSE06's, 1.02, but HSE06 can overstate the gaps of such compounds, so either may be the nearer.", "The real crystal may be a metal, without these band edges.", "The remaining notes are on the crystal's structure and ground state.", "The crystal's relaxation began in space group P-31m with 9 atoms in the primitive cell, and didn't keep that symmetry.", "The magnetic order is undecided, since the lowest states are too close to rank with confidence."], "on_the_method": {"known_error": "We have no test on magnets or on bands as narrow as its electrons' and holes', whose masses depend strongly on the functional and the U, and whose real carriers often hop as small polarons."}}, "run_times": {"this_property": ["r²SCAN+U single point with band energies, 6 runs (9 atoms, 288 k-points, spin-polarised): from 11 s (bands at 1 k-point) to 25 s (bands at 320 k-points) on 16 vCPUs, summing to 1.8 min.", "BoltzTraP2, band interpolation and Boltzmann transport (9 atoms, 3 bands, 594 irreducible k-points): 5 s on 4 vCPUs (Intel Xeon).", "Together these used 28 vCPU-minutes."]}}